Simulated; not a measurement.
{"material": "amorphous Hf₅₄Zr₄₆ oxide", "family": "optical oxide films and glasses", "design": {"base": "Zr", "second": "Hf", "second_percent": 54, "third": null, "third_percent": 0, "fourth": null, "fourth_percent": 0}, "nominal_atomic_percent": {"Hf": 18.0, "O": 66.67, "Zr": 15.33}, "method": "One cell of this glass, which learned potentials quenched from the melt and DFT then relaxed. One cell's values scatter about the glass's. Springs kept the hot anions from pairing. So fast a quench leaves more disorder than a real glass has, and the composition may really crystallise or unmix. VASP then calculated the cells in r²SCAN+rVV10 at one k-point, without spin. A cell counts as relaxed if no force is over 0.15 eV/Å. A learned potential proposes how the ions follow a strain or a field, and directions in which it slides are pinned. That can leave one cell's modulus a fifth too high. The moduli are Voigt's averages, an upper bound. Neighbours are counted within 1.32 times the cation's usual distance to its three nearest anions, and their means are over the cations. The mean bond length averages each kind of bond's median. The formation energy is from the elements' crystals and molecules, whose runs had their own cutoff and k-meshes, with no correction. The electrons' responses are plain r²SCAN's. The spectrum is of independent electrons on a finer mesh, with the empty bands raised by HSE06's shift. Tauc's line is fitted where α is 30,000 to 200,000 per cm, and no gap is given where it ends well below the cells' lowest transitions. The index is at 633 nm, from ε∞ in a finite field, with that spectrum's dispersion.", "check_against_measurements": {"summary": "Against measurements on dense films and bulk glasses of oxides and oxynitrides, this method's mean error, and its root-mean-square error in a change, were: density 1% low and 5% (45 cases); Young's modulus 18% low and 21% (29 cases); index 1% high and 3% (34 cases); dielectric constant κ 3% low and 37% (76 cases); Tauc gap 13% low and 23% (31 cases, and 1 with no value). Over amorphous materials of all sorts, they were 1% high and 2% for 50 bond lengths, and 1% high and 13% for 53 coordination numbers. No formation energy or thermal conductivity was compared.", "properties": {"density": {"bar": "met", "least_change_taken_as_resolved": "12%"}, "Young's modulus": {"bar": "missed, with an error in a change of 21% (23% among films), against a bar of 11% and 64% for predicting no change", "least_change_taken_as_resolved": "26%"}, "refractive index": {"bar": "missed, with an error in a change of 4.1% among films, against a bar of 3.5% and 19% for predicting no change", "least_change_taken_as_resolved": "7%"}, "dielectric constant κ": {"bar": "missed, with an error in a change of 37% (45% among films), against a bar of 15% and 90% for predicting no change", "least_change_taken_as_resolved": "57%"}, "Tauc gap": {"bar": "missed, with an error in a change of 23%, against a bar of 9% and 39% for predicting no change", "least_change_taken_as_resolved": "26%"}, "mean bond length": {"bar": "missed, with an error in a change of 2.7% among films, against a bar of 2% and 22% for predicting no change", "least_change_taken_as_resolved": "4%"}, "mean coordination number": {"bar": "missed, with an error in a change of 13% (15% among films), against a bar of 10% and 69% for predicting no change", "least_change_taken_as_resolved": "17%"}}}, "known_limit": "In the comparison with measurements, five of nine films with much La or Zr had a calculated κ of 1.6 to 1.8 times the measured one, though two of LaLuO₃ had a third too little. So a rise in κ that comes from adding either may not be real.", "atoms_in_the_cell": {"Hf": 18, "O": 68, "Zr": 16}, "density_g_per_cm3": 7.667, "youngs_modulus_gpa": 146.136, "mean_coordination": 6.5, "mean_bond_length_angstrom": 2.112, "formation_energy_ev_per_atom": -3.698, "bulk_modulus_gpa": 131.945, "shear_modulus_gpa": 55.548, "failures": [], "structure_from_the_learned_potential": {"cubic_cell_side_angstrom": 10.812, "positions_angstrom": {"Hf": [[9.953, 4.221, 0.762], [9.378, 0.849, 8.862], [7.147, 6.121, 0.396], [2.416, 1.18, 3.297], [1.117, 3.732, 8.374], [8.969, 5.192, 8.462], [2.646, 6.937, 7.055], [5.668, 8.343, 6.329], [7.289, 10.421, 0.49], [4.418, 2.617, 8.117], [5.494, 1.463, 3.103], [10.503, 8.185, 6.531], [4.476, 9.154, 3.519], [10.3, 4.984, 5.224], [2.22, 3.339, 1.115], [3.947, 0.452, 0.336], [5.225, 4.592, 2.638], [4.135, 5.354, 10.174]], "O": [[0.482, 0.54, 3.334], [1.906, 3.097, 3.17], [10.243, 8.307, 10.216], [7.773, 10.31, 9.355], [4.558, 6.589, 6.437], [7.757, 8.295, 0.354], [2.568, 10.108, 4.375], [0.902, 4.919, 1.542], [2.115, 1.144, 1.181], [6.642, 3.08, 2.638], [9.575, 6.855, 5.253], [8.397, 1.505, 10.601], [8.55, 8.121, 3.142], [0.408, 2.644, 0.397], [2.556, 2.313, 7.6], [5.278, 6.998, 10.63], [9.99, 2.928, 5.124], [1.377, 10.404, 7.278], [4.423, 2.041, 10.062], [3.456, 5.21, 1.415], [8.8, 1.017, 6.872], [3.735, 8.832, 7.38], [8.927, 10.312, 1.694], [4.752, 9.926, 5.322], [9.349, 7.088, 7.794], [9.394, 2.627, 2.083], [1.458, 7.752, 5.531], [8.928, 0.849, 4.121], [7.806, 4.336, 7.121], [10.676, 2.21, 8.205], [1.666, 1.611, 5.369], [3.278, 6.826, 9.08], [6.057, 1.189, 0.928], [10.271, 9.624, 5.02], [10.578, 4.691, 9.677], [1.058, 7.771, 8.059], [7.074, 6.83, 6.129], [4.145, 2.666, 2.04], [3.712, 4.944, 3.973], [2.542, 4.029, 9.926], [4.652, 3.53, 6.26], [7.303, 9.792, 5.895], [6.638, 2.092, 8.444], [6.307, 4.86, 4.546], [0.528, 9.496, 1.701], [6.402, 10.358, 2.923], [9.12, 6.118, 1.099], [4.782, 0.757, 7.305], [6.237, 8.544, 8.274], [5.172, 4.488, 8.655], [3.984, 1.714, 4.53], [0.405, 7.229, 2.802], [5.313, 9.762, 0.027], [2.336, 4.878, 7.003], [6.687, 1.751, 4.864], [6.495, 6.141, 2.337], [1.311, 5.088, 4.594], [10.786, 0.154, 10.172], [5.959, 7.992, 4.181], [10.574, 4.794, 7.168], [7.573, 6.446, 9.268], [4.027, 0.007, 2.374], [2.898, 9.892, 9.943], [5.755, 4.456, 0.465], [8.126, 4.221, 10.402], [9.856, 9.645, 7.996], [2.991, 7.862, 3.05], [8.847, 4.843, 3.772]], "Zr": [[9.775, 8.116, 1.364], [6.676, 2.701, 10.386], [6.802, 0.858, 6.623], [4.541, 8.501, 9.387], [10.593, 0.83, 1.345], [2.832, 3.612, 5.269], [3.063, 0.117, 6.335], [0.967, 9.475, 9.151], [1.004, 9.011, 3.642], [8.064, 9.864, 3.963], [2.07, 5.976, 2.903], [8.352, 2.844, 3.781], [6.017, 5.05, 6.557], [10.495, 1.0, 5.503], [8.389, 8.356, 9.076], [7.588, 6.52, 4.168]]}}, "structure_relaxed_by_dft": {"cubic_cell_side_angstrom": 10.765, "positions_angstrom": {"Hf": [[9.907, 4.172, 0.764], [9.214, 0.866, 8.841], [7.116, 6.116, 0.388], [2.409, 1.194, 3.277], [1.1, 3.657, 8.278], [8.949, 5.205, 8.426], [2.608, 6.9, 7.02], [5.634, 8.27, 6.28], [7.225, 10.336, 0.585], [4.374, 2.626, 8.136], [5.498, 1.436, 3.086], [10.456, 8.2, 6.488], [4.453, 9.153, 3.546], [10.268, 5.015, 5.19], [2.24, 3.322, 1.058], [3.929, 0.45, 0.336], [5.233, 4.552, 2.626], [4.104, 5.362, 10.125]], "O": [[0.581, 0.388, 3.188], [1.872, 3.098, 3.101], [10.145, 8.29, 10.136], [7.72, 10.281, 9.397], [4.537, 6.511, 6.479], [7.704, 8.255, 0.38], [2.637, 10.045, 4.411], [0.909, 4.908, 1.483], [2.136, 1.152, 1.143], [6.665, 3.036, 2.592], [9.51, 6.863, 5.229], [8.358, 1.562, 10.592], [8.49, 8.105, 3.122], [0.434, 2.626, 0.334], [2.536, 2.212, 7.534], [5.257, 6.993, 10.556], [9.935, 2.987, 5.216], [1.308, 10.351, 7.218], [4.338, 2.107, 10.099], [3.444, 5.182, 1.387], [8.547, 1.01, 6.907], [3.698, 8.788, 7.26], [8.919, 10.295, 1.729], [4.895, 10.035, 5.343], [9.302, 7.095, 7.747], [9.432, 2.61, 2.111], [1.446, 7.696, 5.492], [9.036, 0.92, 4.206], [7.822, 4.299, 7.109], [10.623, 2.064, 7.858], [1.626, 1.622, 5.303], [3.236, 6.831, 9.042], [5.995, 1.167, 0.929], [10.257, 9.617, 4.986], [10.514, 4.551, 9.595], [1.04, 7.75, 8.022], [7.042, 6.776, 6.122], [4.14, 2.664, 2.069], [3.724, 4.918, 3.955], [2.532, 4.017, 9.798], [4.657, 3.475, 6.273], [7.353, 9.642, 5.824], [6.527, 2.071, 8.45], [6.324, 4.779, 4.533], [0.578, 9.367, 1.561], [6.42, 10.266, 2.895], [9.112, 6.089, 1.053], [4.692, 0.714, 7.426], [6.199, 8.578, 8.213], [5.189, 4.48, 8.65], [3.973, 1.733, 4.528], [0.388, 7.189, 2.818], [5.279, 9.698, 0.038], [2.355, 4.798, 6.999], [6.684, 1.666, 4.804], [6.492, 6.113, 2.33], [1.336, 5.06, 4.586], [10.703, 0.213, 10.076], [5.793, 7.855, 4.193], [10.571, 4.828, 7.142], [7.507, 6.437, 9.2], [4.013, 0.017, 2.369], [2.873, 9.868, 9.865], [5.715, 4.463, 0.478], [8.08, 4.235, 10.367], [9.766, 9.661, 7.945], [2.962, 7.864, 3.008], [8.844, 4.844, 3.717]], "Zr": [[9.738, 8.063, 1.364], [6.618, 2.715, 10.36], [6.603, 0.711, 6.542], [4.497, 8.492, 9.326], [10.591, 0.824, 1.307], [2.849, 3.581, 5.237], [3.019, 0.152, 6.35], [0.912, 9.435, 9.147], [1.048, 8.997, 3.581], [8.178, 9.892, 3.961], [2.059, 5.944, 2.876], [8.358, 2.837, 3.804], [6.016, 5.0, 6.559], [10.429, 1.098, 5.799], [8.31, 8.339, 9.018], [7.558, 6.503, 4.15]]}}, "run_times": ["melt and quench on the learned potential PET-MAD-S 1.6, 6 runs (99 to 102 atoms): 3,356 to 9,513 s each on 4 vCPUs (AMD EPYC, Intel Xeon).", "r²SCAN+rVV10 relaxation in VASP, 6 runs (99 to 102 atoms): 248 to 521 s each on 16 vCPUs (AMD EPYC, Intel Xeon).", "r²SCAN response to a field in VASP, 4 runs (99 to 102 atoms): 916 to 1,454 s each on 16 vCPUs (Intel Xeon).", "r²SCAN+rVV10 force constants in VASP, 4 runs (99 to 102 atoms): 518 to 755 s each on 16 vCPUs (AMD EPYC, Intel Xeon).", "r²SCAN+rVV10 elastic constants in VASP, 6 runs (99 to 102 atoms): 840 to 8,031 s each on 16 vCPUs (AMD EPYC, Intel Xeon).", "HSE06 levels in VASP, 4 runs (99 to 102 atoms): 173 to 341 s each on 16 vCPUs (AMD EPYC, Intel Xeon).", "r²SCAN optical spectrum in VASP, 4 runs (99 to 102 atoms): 589 to 1,135 s each on 16 vCPUs (AMD EPYC, Intel Xeon)."]}